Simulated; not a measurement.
{"formula": "Ni5As2", "space_group": "P6_3cm", "property": "relaxed structure and formation energy", "method": {"name": "r²SCAN", "program": "dft", "known_error": "On compounds other than oxides and halides in our tests, it missed measured formation enthalpies by 0.06 eV per atom and volumes by 1.6% on average. Its competing phases and elements may have used any of our builds. Put on one zero, their energies agreed within 0.13 meV per atom in nine of ten, but about one magnetic run in fifty ended in another state."}, "notes": ["A learned potential took the relaxation's first steps, and DFT finished it. No distortion of lower symmetry was looked for, except any that an order of spins or orbitals brings, so the crystal may be unstable against one.", "The hull is built from a list of measured and predicted phases of these elements, in the same method. Most of those were relaxed by a learned potential and then loosely by DFT, which in a few left the potential's cell as it was.", "In our tests the cohesive energies of 22 transition metals missed by 0.4 eV per atom on average, and a compound carries its elements' errors in proportion.", "The states at the Fermi level are averaged over about 0.1 eV.", "A label such as Ni1 counts that element's sites, in the structure's order.", "The formation energy is relative to ferromagnetic fcc Ni and black As (not its usual form)."], "structure": {"cell": {"a": 6.743, "c": 12.443}, "sites": [["Ni", "2a", 0, 0, 0], ["Ni", "4b", "1/3", "2/3", 0.1466], ["Ni", "6c", 0.2485, 0, 0.1726], ["Ni", "6c", 0.3113, 0, 0.38], ["Ni", "6c", 0.3744, 0, 0.9842], ["Ni", "6c", 0.3748, 0, 0.771], ["As", "2a", 0, 0, 0.3064], ["As", "4b", "1/3", "2/3", 0.3453], ["As", "6c", 0.3306, 0, 0.5741]], "relaxed_in": "r²SCAN", "before_relaxation": {"source": "a calculated one from the Materials Project", "space_group": "P6_3cm", "cell": {"a": 6.742, "c": 12.453}, "sites": [["Ni", "2a", 0, 0, 0], ["Ni", "4b", "1/3", "2/3", 0.1457], ["Ni", "6c", 0.2498, 0, 0.1723], ["Ni", "6c", 0.3111, 0, 0.3799], ["Ni", "6c", 0.3743, 0, 0.9834], ["Ni", "6c", 0.376, 0, 0.7703], ["As", "2a", 0, 0, 0.3058], ["As", "4b", "1/3", "2/3", 0.3454], ["As", "6c", 0.3308, 0, 0.5738]]}}, "values": {"formation_energy_eV_per_atom": -0.215, "energy_above_hull_meV_per_atom": 3, "cohesive_energy_eV_per_atom": 4.36, "band_gap_eV": 0.0, "states_at_fermi_level_per_eV_per_atom": 0.46, "unenhanced_sommerfeld_coefficient_mJ_per_K2_per_mol_of_atoms": 1.07, "density_g_per_cm3": 9.01, "volume_Å3_per_atom": 11.67, "magnetic_order": "none", "dimensions_of_bonding": 3, "is_polar": true, "nearest_neighbours_Å": {"Ni–As": 2.28}, "neighbours": {"Ni1 and Ni6": "4 As at 2.31 to 2.57 Å and 9 Ni at 2.51 to 2.82 Å [NiAs₄ tetrahedron, uneven bonds, angles 93 to 116°]", "Ni2": "4 As (3 at 2.43 and 1 at 2.47 Å) and 9 Ni (3 at 2.60, 3 at 2.63 and 3 at 2.93 Å) [NiAs₄ tetrahedron]", "Ni3": "3 As (2 at 2.35 and 1 at 2.36 Å) and 10 Ni at 2.49 to 2.90 Å [1 more As at 3.09 Å]", "Ni4": "4 As (1 at 2.29, 2 at 2.37 and 1 at 2.42 Å) and 8 Ni at 2.48 to 2.71 Å [NiAs₄ tetrahedron, angles 99 to 117°]", "Ni5": "5 As (1 at 2.28, 2 at 2.64 and 2 at 2.74 Å) and 8 Ni at 2.48 to 2.93 Å", "As1": "10 Ni at 2.29 to 2.57 Å", "As2": "10 Ni at 2.31 to 2.74 Å", "As3": "10 Ni at 2.28 to 2.64 Å"}, "lowest_mixture_of_other_formulas": [{"formula": "Ni12As5", "space_group": "I4/m", "share_of_atoms": 0.971, "formation_energy_eV_per_atom": -0.224, "structure_is_by_analogy": true}, {"formula": "Ni", "share_of_atoms": 0.029}], "energy_above_that_mixture_meV_per_atom": 3}, "measured": ["Measured: formation enthalpy -251.1 kJ/mol (single crystal, 298.15 K).", "Measured: formation enthalpy -251.1 kJ/mol, or -0.37178 eV/atom (single crystal, 298.15 K).", "Measured: volume 12.02 Å³/atom (diffraction)."], "notes_on_the_results": {"notes": ["Through its 3 to 5 As, each Ni shares a face with 0 to 1 Ni, edges with 6 to 11 Ni, and corners with 15 to 24 Ni (Ni–As–Ni 66 to 176°).", "An estimate puts this formula's other structure higher. It rests on a stored DFT result in the DFT code's r²SCAN+rVV10, shifted by a fit to the scale of the DFT code's r²SCAN. Only the shift depends on a structure that a learned potential relaxed. The nearest is in space group Ibam, and is estimated to lie about 15 meV per atom higher.", "The relaxed crystal is itself among the listed phases, one from the Materials Project, and the Materials Project or the COD lists a sample in its space group.", "No lower state came from starting with parallel spins."]}, "run_times": {"relaxation_and_ground_state": ["The learned potential PET-OMat, first guess at the structure, which DFT may not use (42 atoms): 8 s on 4 vCPUs (AMD EPYC).", "r²SCAN single point, 2 runs (42 atoms): 50 s (81 k-points, light settings) and 80 s (32 k-points, spin-polarised) on 4 vCPUs (Intel Xeon 6975P-C).", "r²SCAN single point, 2 runs (42 atoms): 5 s (81 k-points, spin-polarised, light settings) and 5 s (256 k-points) on one H100 GPU.", "r²SCAN single point (42 atoms, 81 k-points, spin-polarised, light settings): 31 s on 16 vCPUs (Intel Xeon 6975P-C).", "r²SCAN relaxation (42 atoms, 108 k-points, 5 steps): 6 s on one H100 GPU.", "r²SCAN single point with band energies (42 atoms, 144 k-points, bands at 64 k-points): 95 s on 16 vCPUs (Intel Xeon).", "Together these used 43 vCPU-minutes and 15 s of an H100."]}}